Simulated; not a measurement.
{"series": "Permittivity and gap: perovskite BaZrO₃ with 1 Sc for Zr and 1 M for Zr in 8 formula units, in the lowest arrangement found, stress-free", "what_changes": "M", "about": "These values are gathered from the members' own records, and the series may have further members that aren't given here. A pair of members is compared in the methods that have both. The methods disagree on it if two put it in opposite orders, each by more than any stated margin, and it's otherwise too close to tell if one is within that margin. Signs are counted likewise. A percentage is null where the mean size is within the margin. Agreement between methods doesn't show that they're right.", "quantities": [{"quantity": "1000 over the mean static permittivity", "methods_and_checks": ["DFT in VASP at 0 K, in small ordered cells, from structures that the learned potential PET-MAD proposed. Each functional has its own relaxations. A ferroelectric cell's permittivity is that of one frozen domain. So a dopant or strain that makes it more polar can lower it here, and yet raise it at room temperature, by bringing the Curie point nearer. No such permittivity has a check against measurements. Of the checks against measurements that bear on such cells, r²SCAN+rVV10 passed 2 and missed 1, as the members' records say. It missed the check of changes with doping and alloying. A doped cell is one arrangement in one shape of cell, either of which can decide the sign of a change."], "members": [{"member": "Nb", "note": "As the cell repeats, its added Nb and Sc atoms form endless rows of sites under 4 Å apart. Its own record lists a doubt.", "r²SCAN+rVV10": 16.0, "PBEsol": 14.0, "LDA": 17.3}, {"member": "Ta", "note": "As the cell repeats, its added Ta and Sc atoms form endless rows of sites under 4 Å apart. Its own record lists a doubt.", "r²SCAN+rVV10": 19.4, "PBEsol": 16.6, "LDA": 19.2}], "agreement": {"margin": 0.4, "all methods": {"on_each_member's_sign": {"agree": 2, "disagree": 0}, "on_each_pair's_order": {"agree": 1, "disagree": 0}}, "PBEsol against r²SCAN+rVV10": {"on_each_member's_sign": {"agree": 2, "disagree": 0}, "on_each_pair's_order": {"agree": 1, "disagree": 0}, "mean_difference": -2.4, "mean_absolute_difference_as_percent_of_the_mean_size": 13.6, "mean_absolute_difference_in_changes_between_members_as_percent_of_their_mean_size": 23.5}, "LDA against r²SCAN+rVV10": {"on_each_member's_sign": {"agree": 2, "disagree": 0}, "on_each_pair's_order": {"agree": 1, "disagree": 0}, "mean_difference": 0.55, "mean_absolute_difference_as_percent_of_the_mean_size": 4.2, "mean_absolute_difference_in_changes_between_members_as_percent_of_their_mean_size": 44.1}}}, {"quantity": "the permittivity between fields of ±1 MV/cm along the most polarisable axis", "methods_and_checks": ["DFT in VASP at 0 K, in small ordered cells, from structures that the learned potential PET-MAD proposed. Each functional has its own relaxations. For such cells it has no check against measurements. A doped cell is one arrangement in one shape of cell, either of which can decide the sign of a change."], "members": [{"member": "Nb", "note": "As the cell repeats, its added Nb and Sc atoms form endless rows of sites under 4 Å apart. Its own record lists a doubt.", "r²SCAN+rVV10": 64.7, "PBEsol": 73.9, "LDA": 60.5}, {"member": "Ta", "note": "As the cell repeats, its added Ta and Sc atoms form endless rows of sites under 4 Å apart. Its own record lists a doubt.", "r²SCAN+rVV10": 53.0, "PBEsol": 62.3, "LDA": 54.5}], "agreement": {"margin": 1.8, "all methods": {"on_each_member's_sign": {"agree": 2, "disagree": 0}, "on_each_pair's_order": {"agree": 1, "disagree": 0}}, "PBEsol against r²SCAN+rVV10": {"on_each_member's_sign": {"agree": 2, "disagree": 0}, "on_each_pair's_order": {"agree": 1, "disagree": 0}, "mean_difference": 9.25, "mean_absolute_difference_as_percent_of_the_mean_size": 15.7, "mean_absolute_difference_in_changes_between_members_as_percent_of_their_mean_size": 0.9}, "LDA against r²SCAN+rVV10": {"on_each_member's_sign": {"agree": 2, "disagree": 0}, "on_each_pair's_order": {"agree": 1, "disagree": 0}, "mean_difference": -1.35, "mean_absolute_difference_as_percent_of_the_mean_size": 4.8, "mean_absolute_difference_in_changes_between_members_as_percent_of_their_mean_size": 48.7}}}, {"quantity": "the gap, in eV", "methods_and_checks": ["DFT in VASP at 0 K, in small ordered cells, from structures that the learned potential PET-MAD proposed. Each functional has its own relaxations, but for the hybrids and any G₀W₀, which are on the r²SCAN+rVV10 structures. Of the checks against measurements that bear on such cells, HSE06 passed 1 and missed none, as the members' records say. A doped cell is one arrangement in one shape of cell, either of which can decide the sign of a change."], "members": [{"member": "Nb", "note": "As the cell repeats, its added Nb and Sc atoms form endless rows of sites under 4 Å apart. Its own record lists a doubt.", "r²SCAN+rVV10": 3.0, "PBEsol": 2.58, "LDA": 2.6, "HSE06": 4.0, "dielectric-dependent hybrid": 4.3}, {"member": "Ta", "note": "As the cell repeats, its added Ta and Sc atoms form endless rows of sites under 4 Å apart. Its own record lists a doubt.", "r²SCAN+rVV10": 3.31, "PBEsol": 2.84, "LDA": 2.85, "HSE06": 4.31, "dielectric-dependent hybrid": 4.63}], "agreement": {"margin": 0.02, "all methods": {"on_each_member's_sign": {"agree": 2, "disagree": 0}, "on_each_pair's_order": {"agree": 1, "disagree": 0}}, "PBEsol against r²SCAN+rVV10": {"on_each_member's_sign": {"agree": 2, "disagree": 0}, "on_each_pair's_order": {"agree": 1, "disagree": 0}, "mean_difference": -0.445, "mean_absolute_difference_as_percent_of_the_mean_size": 14.1, "mean_absolute_difference_in_changes_between_members_as_percent_of_their_mean_size": 16.1}, "LDA against r²SCAN+rVV10": {"on_each_member's_sign": {"agree": 2, "disagree": 0}, "on_each_pair's_order": {"agree": 1, "disagree": 0}, "mean_difference": -0.43, "mean_absolute_difference_as_percent_of_the_mean_size": 13.6, "mean_absolute_difference_in_changes_between_members_as_percent_of_their_mean_size": 19.4}, "HSE06 against r²SCAN+rVV10": {"on_each_member's_sign": {"agree": 2, "disagree": 0}, "on_each_pair's_order": {"agree": 1, "disagree": 0}, "mean_difference": 1.0, "mean_absolute_difference_as_percent_of_the_mean_size": 31.7, "mean_absolute_difference_in_changes_between_members_as_percent_of_their_mean_size": 0.0}, "dielectric-dependent hybrid against r²SCAN+rVV10": {"on_each_member's_sign": {"agree": 2, "disagree": 0}, "on_each_pair's_order": {"agree": 1, "disagree": 0}, "mean_difference": 1.31, "mean_absolute_difference_as_percent_of_the_mean_size": 41.5, "mean_absolute_difference_in_changes_between_members_as_percent_of_their_mean_size": 6.5}}}]}